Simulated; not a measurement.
{"formula": "Mg5Au4Sn", "space_group": "P4/mmm", "property": "Mössbauer parameters", "of": {"nucleus": "119Sn"}, "method": {"name": "r²SCAN", "program": "dft", "known_error": "In our tests its isomer shifts missed 27 measured ones by 0.12 mm/s on average, and its splittings were typically a quarter off, and too large for tin(II)."}, "notes": ["The parameters are for atoms at rest. Velocities are for the γ ray of 23.87 keV. The splitting has the sign of eQVzz, for the excited level's tabulated quadrupole moment Q of −132 mb (Stone, IAEA, INDC(NDS)-0833, 2021).", "The isomer shift is against CaSnO₃ or SnO₂, from the density at the nucleus by a straight line that is fitted to the measured shifts of 27 sites. How well it ranks similar crystals hasn't been tested.", "Spin–orbit coupling is left out, which can move the gradients at and beside Au and Sn. In our tests it moved some heavy elements' by next to nothing, and Bi's in Bi₂Se₃ by over half."], "structure": {"cell": {"a": 3.289, "c": 17.306}, "sites": [["Mg", "1a", 0, 0, 0], ["Mg", "2g", 0, 0, 0.1866], ["Mg", "2g", 0, 0, 0.3724], ["Au", "2h", 0.5, 0.5, 0.0936], ["Au", "2h", 0.5, 0.5, 0.2808], ["Sn", "1d", 0.5, 0.5, 0.5]], "relaxed_in": "r²SCAN", "starting_structure": "a calculated one from the Alexandria database"}, "values": {"sites": {"Sn": {"isomer_shift_mm_per_s": 2.5, "quadrupole_splitting_mm_per_s": 0.46, "Vzz_1e21_V_per_m2": -5.5, "asymmetry": 0, "Vzz_axis": "along c"}}}, "ground_state": {"method": "r²SCAN", "program": "dft", "energy_above_hull_meV_per_atom": 37, "magnetic_order": "none"}, "notes_on_the_results": {"notes": ["At Sn, a coarser mesh of k-points changes the quadrupole splitting by 0.02 mm/s.", "By Löwdin's projections, Sn's valence shell holds 1.75 s and 3.34 p electrons, of which the p orbital along the axis of Vzz holds 1.33 electrons, and the two across it 1.00 each on average. These counts move charge from anions to cations, so they compare only between sites with like neighbours, and to about 0.03 electron. In our tests such counts followed large changes of a gradient, but not always those of about 10%. In a few test crystals an s electron was worth about +3.6 mm/s of shift, and a p electron −0.4."]}, "run_times": {"this_property": ["r²SCAN single point with electric field gradients, 2 runs (10 atoms): 14 s (1,024 k-points) and 15 s (2,166 k-points) on 16 vCPUs (AMD EPYC).", "r²SCAN single point (10 atoms, 484 k-points): 23 s on 4 vCPUs (AMD EPYC).", "Together these used 9.3 vCPU-minutes."]}}